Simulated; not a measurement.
{"formula": "C15H14FeO4", "space_group": "Cc", "property": "spin–orbit splittings at the band edges", "method": {"name": "r²SCAN with spin–orbit coupling", "program": "dft", "known_error": "In our tests on 11 semiconductors with no atom heavier than tellurium, r²SCAN's split-off energies were typically 5% under the measured ones (in Carrier and Wei, arXiv:cond-mat/0403409), while its gaps are usually too narrow, and its spin splittings have had only one test against measurement (Sakano et al., arXiv:1205.3005)."}, "notes": ["The bands, and so the gap, were made self-consistent with spin–orbit coupling, with no atom moved.", "Coordinates of k are in the reciprocal axes of the conventional cell.", "The remaining notes are on the crystal's structure and ground state.", "In a crystal of molecules, the gap in r²SCAN+rVV10 was typically 35 to 45% narrower than by G₀W₀ in our tests."], "caution": "Some of these results are doubtful; see the notes after them.", "values": {"r²SCAN_gap_without_the_coupling_eV": 2.71, "r²SCAN_gap_with_the_coupling_eV": 2.68, "valence_top_at": "near k = (0, 0.33, 0)", "conduction_bottom_at": "near k = (0.03, 0.86, −0.39)", "valence_spin_splitting_meV": 1, "valence_spin_splitting_coefficient_α_eV_Å": "under 0.05", "conduction_spin_splitting_meV": 2}, "structure": {"cell": {"a": 6.989, "b": 19.58, "c": 9.064, "beta": 102.9}, "sites": [["Fe", "4a", -0.0021, 0.1362, -0.0019], ["H", "4a", 0.0184, 0.1496, 0.6912], ["H", "4a", 0.0555, 0.2626, 0.8618], ["H", "4a", 0.103, 0.3405, 0.346], ["H", "4a", 0.1817, 0.3401, 0.0617], ["H", "4a", 0.1853, 0.4219, 0.1465], ["H", "4a", 0.2161, 0.0471, 0.8604], ["H", "4a", 0.2375, 0.4706, 0.3801], ["H", "4a", 0.2834, 0.4111, 0.9845], ["H", "4a", 0.2473, 0.2727, 0.6019], ["H", "4a", 0.2736, 0.231, 0.1394], ["H", "4a", 0.3032, 0.0823, 0.6131], ["H", "4a", 0.3088, 0.1659, 0.5336], ["H", "4a", 0.4702, 0.4821, 0.6598], ["H", "4a", 0.4569, 0.0337, 0.4178], ["C", "4a", 0.0215, 0.1495, 0.3285], ["C", "4a", 0.1022, 0.1536, 0.8064], ["C", "4a", 0.122, 0.2137, 0.8971], ["C", "4a", 0.1669, 0.3948, 0.0391], ["C", "4a", 0.2058, 0.0996, 0.8945], ["C", "4a", 0.1959, 0.3624, 0.4461], ["C", "4a", 0.2373, 0.1975, 0.0424], ["C", "4a", 0.2668, 0.4309, 0.465], ["C", "4a", 0.2724, 0.3259, 0.5816], ["C", "4a", 0.2918, 0.1268, 0.0412], ["C", "4a", 0.3016, 0.1112, 0.5105], ["C", "4a", 0.3907, 0.0861, 0.1711], ["C", "4a", 0.3888, 0.4373, 0.6125], ["C", "4a", 0.3917, 0.372, 0.6862], ["C", "4a", 0.4687, 0.0882, 0.4412], ["O", "4a", 0.04, 0.2078, 0.3745], ["O", "4a", 0.1215, 0.0956, 0.4032], ["O", "4a", 0.4216, 0.0252, 0.1675], ["O", "4a", 0.4404, 0.1244, 0.2979]], "relaxed_in": "r²SCAN+rVV10", "starting_structure": "a measured one from the Crystallography Open Database"}, "ground_state": {"method": "r²SCAN+rVV10", "program": "dft", "energy_above_hull_meV_per_atom": 222, "magnetic_order": "none"}, "notes_on_the_results": {"notes": ["Without the coupling, the valence edge at Γ has three levels within 44 meV. With it, the second pair of levels there lies 19 meV lower than the first, and the third 99 meV lower. The closest fit to one threefold level has a split-off energy of 83 meV. That doesn't count as a value, since without the coupling another level lies only 19 meV beyond them, and may be among those pairs.", "Without the coupling, the conduction edge isn't a threefold level that lies clear of the other bands, so it gets no split-off energy.", "Spins at the valence edge: the band's two branches lie 1.3 meV apart. The edge lies 0.107 Å⁻¹ from Γ, where time reversal makes them meet, and under 1 meV higher than the band there. Near Γ they have no splitting that is linear in k, or one with a coefficient under 0.05 eV Å. The fit gives about 0.006, which is too small to be resolved here.", "Spins at the conduction edge: the band's two branches lie 2.3 meV apart. The edge lies 0.099 Å⁻¹ from the zone-boundary point k = (0, 1, 0.5), where time reversal makes them meet, and 5.5 meV lower than the band there. That is more than the splitting, so the edge has been moved by something else, and no linear coefficient describes it.", "The remaining notes are on the crystal's structure and ground state.", "Its volume ends 7% smaller than in the measured structure from which it began. The calculation leaves out thermal and zero-point expansion."]}, "run_times": {"this_property": ["r²SCAN single point, 2 runs (68 atoms): 11 s (20 k-points) and 42 s (60 k-points) on 16 vCPUs (Intel Xeon).", "r²SCAN single point with band energies, 3 runs (68 atoms, 20 k-points): from 14 s (bands at 17 k-points) to 44 s (bands at 49 k-points) on 16 vCPUs, summing to 85 s.", "r²SCAN+SOC single point with band energies (68 atoms, 20 k-points, with a search for the band edges over many further k-points): 2.7 min on 16 vCPUs (Intel Xeon).", "Together these used 80 vCPU-minutes."]}}